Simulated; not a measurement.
{"material": "TiOs on c-BN(001)", "family": "contacts to nitride semiconductors", "design": {"semiconductor": "c-BN", "face": "(001)", "contact": "TiOs"}, "name": "TiOs on c-BN(001)", "semiconductor": "c-BN", "semiconductor_face": "(001)", "contact": "TiOs", "contact_structure": "relaxed from COD 1537945", "contact_space_group": "Pm-3m", "spin": "none, so any magnetic order is left out", "terminating_element": null, "segregated_element": null, "method": "Periodic cells of alternating semiconductor and contact, each with two interfaces and its own orientation of the contact, which takes the strain. The learned potential PET-MAD chose each cell's endings and arrangement. Our DFT code then relaxed all but the semiconductor's middle in r²SCAN (PAW, 480 eV). A barrier joins r²SCAN's Fermi level to the bulk's HSE06 band edges through the electrostatic potential in that middle, with spin–orbit coupling in the valence edge. It and the interface energy are means of the cell's two interfaces. The interface energy is against the bulk semiconductor and the strained contact, whose strain energy is the learned potential's, at the chemical potentials given, which are in the middle of any range that is left free, and against the pure element for any added atoms. That with no reservoir has each cell at the potentials that favour it least, of those that the two crystals allow. A relaxation has settled once its forces are under 0.12 eV/Å and the next step promises under 0.03 eV, or once they are under 0.35 eV/Å and two steps have gained under 0.03 eV.", "check_against_measurements": {"summary": "This method failed its comparison with measurements on such contacts. Against published electron barriers of 13 contacts on GaN and AlN, it was 1.16 eV off (root mean square), though studies of n-type and p-type layers differ by more than that among themselves. Within one study, the difference between two contacts was 1.00 eV off, which is worse than the 0.42 eV of predicting none. AlGaN₂, BN, most compounds and interface energies are unchecked. That comparison came before the search was made to favour stoichiometric faces, and a rerun of most of its cases was still worse than predicting none. The calculated gaps of GaN and AlN are 3.15 and 5.61 eV, against a measured 3.43 (Liu et al., MRS Proceedings) and 6.02 (Physical Review B 82, 075208, 2010). So these values are this method's, and aren't known to be a real contact's.", "properties": {}}, "notes": ["every interface is clean and at 0 K; the search lets the outer 3 to 4 Å of each crystal mix, which for a reactive metal can take up most or all of the contact, as that may be only 11 Å thick", "the search is short and can miss the lowest arrangement, and the barriers have no image lowering or band bending", "the k-mesh is shifted to leave out the zone's centre, so states at a band's very edge aren't sampled; a negative barrier means that the Fermi level lies in the band, and its size is rough", "VASP supplied the band edges' small steps from the k-mesh to the true extrema, and the spin–orbit shift", "in choosing the cells, any more or less N than a stoichiometric face has was priced at whichever end of the semiconductor's range of chemical potentials favours it least"], "electron_barrier_eV": 3.21, "hole_barrier_eV": 2.57, "hse06_band_gap_eV": 5.78, "interface_energy_J_per_m2": 3.46, "interface_energy_with_no_reservoir_J_per_m2": 4.88, "values_are": "means over the cells", "cells_without_a_result": 0, "barrier_standard_error_eV": 0.27, "barrier_standard_error_is": "from the difference between a cell's two interfaces", "chemical_potentials_against_the_elements_eV": {"B": -1.32, "N": -1.32, "Ti": -0.81, "Os": -0.81}, "cells": [{"contact_face": "(110)", "contact_strains_percent": [1.6, -4.2], "area_angstrom2": 39.2, "formula": "B55N58Os14Ti20", "electron_barrier_eV": 3.2, "hole_barrier_eV": 2.58, "interface_energy_J_per_m2": 3.51, "rough_electron_barriers_at_the_semiconductors_upper_and_lower_faces_from_the_field_in_its_middle_eV": [2.68, 3.72], "k_mesh": [6, 4, 1], "largest_force_eV_per_angstrom": 0.253, "relaxation_settled": true, "thickest_mixed_layer_angstrom": 0.0, "contact_atoms": 34, "contact_atoms_over_3.6_angstrom_from_the_semiconductors": 21, "structure_from_the_learned_potential": {"lattice_angstrom": [[5.11, 0.0, 0.0], [0.0, 7.665, 0.0], [-1.038, 1.406, 30.245]], "species": ["Ti", "Ti", "Os", "Os", "Os", "Ti", "Os", "Ti", "Ti", "Ti", "Ti", "B", "N", "N", "N", "N", "N", "N", "B", "B", "B", "B", "B", "B", "N", "N", "N", "N", "N", "N", "B", "B", "B", "B", "B", "B", "N", "N", "N", "N", "N", "N", "B", "B", "B", "B", "B", "B", "N", "N", "N", "N", "N", "N", "B", "B", "B", "B", "B", "B", "N", "N", "N", "N", "N", "N", "B", "B", "B", "B", "B", "B", "N", "N", "N", "N", "N", "N", "B", "B", "B", "B", "B", "B", "N", "N", "N", "N", "N", "N", "B", "B", "B", "B", "B", "B", "N", "N", "N", "N", "N", "N", "B", "B", "B", "B", "B", "B", "N", "N", "N", "N", "N", "N", "B", "B", "B", "B", "B", "B", "N", "N", "N", "N", "Os", "Ti", "Ti", "Ti", "Ti", "Ti", "Os", "Os", "Os", "Ti", "Ti", "Os", "Os", "Os", "Ti", "Ti", "Ti", "Os", "Os", "Os", "Ti", "Ti", "Ti"], "cartesian_positions_angstrom": [[2.373, 2.738, -11.922], [0.588, 5.336, -11.834], [4.93, 2.763, -11.88], [1.468, 0.146, -11.814], [3.17, 5.348, -11.772], [4.012, 0.32, -11.524], [1.383, 3.973, -9.745], [1.063, 1.416, -9.652], [3.872, 3.758, -9.627], [2.495, 6.47, -9.358], [5.066, 6.475, -9.263], [3.878, 1.09, -9.028], [3.85, 2.413, -8.174], [3.845, 5.117, -8.144], [1.25, 0.037, -8.119], [1.286, 2.622, -8.12], [1.297, 5.188, -8.117], [3.793, 7.654, -8.047], [2.547, 2.542, -7.264], [0.023, 2.553, -7.255], [0.002, 5.121, -7.224], [2.573, 5.132, -7.223], [2.516, 7.666, -7.177], [0.011, 7.661, -7.165], [2.576, 3.833, -6.339], [5.107, 3.833, -6.328], [2.54, 1.282, -6.3], [0.003, 1.282, -6.303], [0.004, 6.383, -6.277], [2.546, 6.39, -6.276], [1.288, 3.827, -5.425], [3.829, 1.286, -5.404], [3.836, 3.831, -5.419], [3.831, 6.394, -5.392], [1.275, 1.283, -5.4], [1.277, 6.379, -5.379], [3.834, 0.004, -4.504], [1.278, 2.557, -4.511], [3.833, 5.11, -4.512], [1.279, 5.099, -4.504], [3.832, 2.56, -4.51], [1.276, 7.668, -4.497], [2.558, 0.002, -3.603], [2.556, 2.558, -3.607], [2.558, 5.106, -3.605], [5.109, 0.0, -3.601], [5.111, 2.559, -3.608], [5.11, 5.106, -3.606], [2.555, 1.278, -2.71], [2.555, 3.832, -2.71], [2.555, 6.387, -2.71], [5.11, 1.278, -2.71], [5.11, 3.832, -2.71], [5.11, 6.387, -2.71], [3.832, 6.387, -1.807], [3.832, 1.278, -1.807], [3.832, 3.832, -1.807], [1.278, 6.387, -1.807], [1.278, 1.278, -1.807], [1.278, 3.832, -1.807], [3.832, 7.665, -0.903], [3.832, 2.555, -0.903], [3.832, 5.11, -0.903], [1.278, 7.665, -0.903], [1.278, 2.555, -0.903], [1.278, 5.11, -0.903], [0.0, 5.11, 0.0], [0.0, 0.0, 0.0], [0.0, 2.555, 0.0], [2.555, 5.11, 0.0], [2.555, 0.0, 0.0], [2.555, 2.555, 0.0], [0.0, 6.387, 0.903], [0.0, 1.278, 0.903], [0.0, 3.832, 0.903], [2.555, 6.387, 0.903], [2.555, 1.278, 0.903], [2.555, 3.832, 0.903], [1.278, 3.832, 1.807], [1.278, 6.387, 1.807], [1.278, 1.278, 1.807], [3.832, 3.832, 1.807], [3.832, 6.387, 1.807], [3.832, 1.278, 1.807], [1.278, 5.11, 2.71], [1.278, 7.665, 2.71], [1.278, 2.555, 2.71], [3.832, 5.11, 2.71], [3.832, 7.665, 2.71], [3.832, 2.555, 2.71], [2.557, 2.554, 3.595], [2.555, 5.11, 3.605], [2.555, -0.007, 3.599], [-0.001, 2.553, 3.598], [0.002, 5.107, 3.597], [0.0, -0.002, 3.602], [0.005, 3.83, 4.503], [5.112, 6.384, 4.512], [2.555, 3.821, 4.509], [5.115, 1.274, 4.515], [2.552, 1.272, 4.514], [2.551, 6.394, 4.524], [3.842, 3.827, 5.381], [3.831, 1.27, 5.392], [3.838, 6.403, 5.402], [1.276, 3.825, 5.397], [1.282, 1.279, 5.412], [1.271, 6.403, 5.421], [3.856, 2.574, 6.293], [3.838, 5.1, 6.31], [3.845, 7.654, 6.321], [1.277, 5.1, 6.32], [1.276, 2.554, 6.349], [1.265, 0.014, 6.385], [5.11, 5.138, 7.086], [5.094, 2.312, 7.167], [5.08, 0.3, 7.179], [2.599, 2.561, 7.222], [2.563, 5.118, 7.281], [2.567, 7.661, 7.314], [2.745, 1.287, 8.061], [2.6, 6.375, 8.15], [2.571, 3.814, 8.168], [5.114, 5.248, 8.47], [4.662, 1.365, 9.1], [4.137, 3.869, 9.466], [4.09, 6.643, 9.513], [1.891, 2.22, 9.507], [1.623, 5.182, 9.562], [1.211, 0.288, 11.586], [3.753, 0.375, 11.743], [0.429, 5.477, 11.805], [2.164, 2.983, 11.867], [4.75, 2.82, 11.79], [3.022, 5.466, 11.863], [2.125, 6.761, 14.004], [3.861, 4.186, 14.041], [0.428, 1.616, 13.967], [4.698, 6.763, 13.988], [1.294, 4.184, 14.03], [2.974, 1.604, 13.982], [0.452, 5.471, 16.216], [2.135, 2.87, 16.213], [3.835, 0.361, 16.23], [3.0, 5.483, 16.204], [4.672, 2.875, 16.221], [1.3, 0.361, 16.26]]}, "structure_relaxed_in_r2scan": {"lattice_angstrom": [[5.11, 0.0, 0.0], [0.0, 7.665, 0.0], [-1.148, 1.415, 30.237]], "species": ["Ti", "Ti", "Os", "Os", "Os", "Ti", "Os", "Ti", "Ti", "Ti", "Ti", "B", "N", "N", "N", "N", "N", "N", "B", "B", "B", "B", "B", "B", "N", "N", "N", "N", "N", "N", "B", "B", "B", "B", "B", "B", "N", "N", "N", "N", "N", "N", "B", "B", "B", "B", "B", "B", "N", "N", "N", "N", "N", "N", "B", "B", "B", "B", "B", "B", "N", "N", "N", "N", "N", "N", "B", "B", "B", "B", "B", "B", "N", "N", "N", "N", "N", "N", "B", "B", "B", "B", "B", "B", "N", "N", "N", "N", "N", "N", "B", "B", "B", "B", "B", "B", "N", "N", "N", "N", "N", "N", "B", "B", "B", "B", "B", "B", "N", "N", "N", "N", "N", "N", "B", "B", "B", "B", "B", "B", "N", "N", "N", "N", "Os", "Ti", "Ti", "Ti", "Ti", "Ti", "Os", "Os", "Os", "Ti", "Ti", "Os", "Os", "Os", "Ti", "Ti", "Ti", "Os", "Os", "Os", "Ti", "Ti", "Ti"], "cartesian_positions_angstrom": [[2.424, 2.734, -11.906], [0.644, 5.322, -11.826], [4.972, 2.742, -11.873], [1.552, 0.151, -11.807], [3.23, 5.343, -11.793], [4.097, 0.304, -11.579], [1.434, 3.985, -9.746], [1.044, 1.422, -9.676], [3.872, 3.767, -9.627], [2.485, 6.443, -9.4], [5.067, 6.466, -9.266], [3.901, 1.095, -8.99], [3.837, 2.405, -8.18], [3.85, 5.118, -8.151], [1.235, 0.032, -8.14], [1.278, 2.6, -8.127], [1.3, 5.199, -8.12], [3.771, 7.641, -8.066], [2.54, 2.54, -7.278], [0.016, 2.546, -7.27], [0.001, 5.112, -7.232], [2.571, 5.126, -7.235], [2.503, 7.665, -7.195], [-0.002, 7.665, -7.179], [2.568, 3.825, -6.35], [5.108, 3.824, -6.344], [2.542, 1.284, -6.316], [0.008, 1.283, -6.315], [0.001, 6.385, -6.294], [2.555, 6.389, -6.294], [1.282, 3.822, -5.445], [3.831, 1.284, -5.423], [3.831, 3.832, -5.441], [3.832, 6.389, -5.402], [1.28, 1.284, -5.413], [1.282, 6.381, -5.401], [3.836, 0.005, -4.512], [1.279, 2.56, -4.517], [3.837, 5.104, -4.514], [1.281, 5.096, -4.521], [3.834, 2.559, -4.518], [1.281, 7.666, -4.504], [2.56, 0.002, -3.614], [2.555, 2.557, -3.619], [2.557, 5.106, -3.619], [5.112, 0.002, -3.614], [5.113, 2.557, -3.619], [5.114, 5.106, -3.619], [2.555, 1.278, -2.71], [2.555, 3.832, -2.71], [2.555, 6.387, -2.71], [5.11, 1.278, -2.71], [5.11, 3.832, -2.71], [5.11, 6.387, -2.71], [3.832, 6.387, -1.807], [3.832, 1.278, -1.807], [3.832, 3.832, -1.807], [1.278, 6.387, -1.807], [1.278, 1.278, -1.807], [1.278, 3.832, -1.807], [3.832, 7.665, -0.903], [3.832, 2.555, -0.903], [3.832, 5.11, -0.903], [1.278, 7.665, -0.903], [1.278, 2.555, -0.903], [1.278, 5.11, -0.903], [0.0, 5.11, 0.0], [0.0, 0.0, 0.0], [0.0, 2.555, 0.0], [2.555, 5.11, 0.0], [2.555, 0.0, 0.0], [2.555, 2.555, 0.0], [0.0, 6.387, 0.903], [0.0, 1.278, 0.903], [0.0, 3.832, 0.903], [2.555, 6.387, 0.903], [2.555, 1.278, 0.903], [2.555, 3.832, 0.903], [1.278, 3.832, 1.807], [1.278, 6.387, 1.807], [1.278, 1.278, 1.807], [3.832, 3.832, 1.807], [3.832, 6.387, 1.807], [3.832, 1.278, 1.807], [1.278, 5.11, 2.71], [1.278, 7.665, 2.71], [1.278, 2.555, 2.71], [3.832, 5.11, 2.71], [3.832, 7.665, 2.71], [3.832, 2.555, 2.71], [2.553, 2.552, 3.607], [2.551, 5.112, 3.611], [2.552, -0.01, 3.612], [0.002, 2.551, 3.602], [0.004, 5.107, 3.603], [0.002, -0.013, 3.609], [0.007, 3.828, 4.502], [5.109, 6.377, 4.517], [2.55, 3.829, 4.511], [5.104, 1.27, 4.506], [2.546, 1.272, 4.516], [2.547, 6.388, 4.53], [3.842, 3.82, 5.392], [3.822, 1.266, 5.402], [3.835, 6.397, 5.414], [1.274, 3.82, 5.416], [1.272, 1.269, 5.42], [1.265, 6.394, 5.433], [3.856, 2.57, 6.297], [3.839, 5.092, 6.3], [3.838, 7.65, 6.314], [1.279, 5.099, 6.32], [1.276, 2.551, 6.34], [1.249, 0.0, 6.367], [5.105, 5.132, 7.084], [5.106, 2.338, 7.177], [5.072, 0.229, 7.207], [2.599, 2.539, 7.231], [2.575, 5.115, 7.284], [2.556, 7.643, 7.3], [2.731, 1.258, 8.047], [2.595, 6.368, 8.145], [2.563, 3.812, 8.175], [5.099, 5.212, 8.472], [4.769, 1.372, 9.06], [4.116, 3.85, 9.492], [4.097, 6.668, 9.517], [1.962, 2.166, 9.519], [1.615, 5.226, 9.549], [1.179, 0.285, 11.609], [3.717, 0.335, 11.73], [0.406, 5.483, 11.805], [2.134, 2.982, 11.879], [4.73, 2.831, 11.822], [2.986, 5.441, 11.88], [2.089, 6.757, 14.009], [3.822, 4.19, 14.043], [0.394, 1.623, 13.982], [4.662, 6.761, 14.004], [1.254, 4.177, 14.045], [2.947, 1.598, 13.993], [0.403, 5.467, 16.21], [2.102, 2.878, 16.21], [3.796, 0.357, 16.222], [2.955, 5.479, 16.213], [4.643, 2.876, 16.215], [1.256, 0.355, 16.255]]}}, {"contact_face": "(100)", "contact_strains_percent": [4.9, 4.9], "area_angstrom2": 52.2, "formula": "B69N71Os20Ti25", "electron_barrier_eV": 3.22, "hole_barrier_eV": 2.56, "interface_energy_J_per_m2": 3.42, "rough_electron_barriers_at_the_semiconductors_upper_and_lower_faces_from_the_field_in_its_middle_eV": [3.09, 3.35], "k_mesh": [4, 4, 1], "largest_force_eV_per_angstrom": 0.333, "relaxation_settled": true, "thickest_mixed_layer_angstrom": 0.0, "contact_atoms": 45, "contact_atoms_over_3.6_angstrom_from_the_semiconductors": 26, "structure_from_the_learned_potential": {"lattice_angstrom": [[5.11, 5.11, 0.0], [-5.11, 5.11, 0.0], [2.022, 0.012, 29.775]], "species": ["Ti", "Ti", "Ti", "Ti", "Ti", "Os", "Os", "Os", "Os", "Os", "Ti", "Ti", "Ti", "Ti", "Ti", "B", "B", "B", "B", "N", "N", "N", "N", "N", "N", "N", "N", "B", "B", "B", "B", "B", "B", "B", "B", "N", "N", "N", "N", "N", "N", "N", "N", "B", "B", "B", "B", "B", "B", "B", "B", "N", "N", "N", "N", "N", "N", "N", "N", "B", "B", "B", "B", "B", "B", "B", "B", "N", "N", "N", "N", "N", "N", "N", "N", "B", "B", "B", "B", "B", "B", "B", "B", "N", "N", "N", "N", "N", "N", "N", "N", "B", "B", "B", "B", "B", "B", "B", "B", "N", "N", "N", "N", "N", "N", "N", "N", "B", "B", "B", "B", "B", "B", "B", "B", "N", "N", "N", "N", "N", "N", "N", "N", "B", "B", "B", "B", "B", "B", "B", "B", "N", "N", "N", "N", "N", "N", "N", "N", "B", "B", "B", "B", "B", "B", "B", "B", "N", "N", "N", "N", "N", "N", "N", "B", "Ti", "Ti", "Ti", "Ti", "Ti", "Os", "Os", "Os", "Os", "Os", "Ti", "Ti", "Ti", "Ti", "Ti", "Os", "Os", "Os", "Os", "Os", "Ti", "Ti", "Ti", "Ti", "Ti", "Os", "Os", "Os", "Os", "Os"], "cartesian_positions_angstrom": [[-1.785, 6.119, -10.99], [-0.764, 9.209, -10.992], [0.242, 2.006, -10.975], [-2.79, 3.1, -10.979], [1.283, 5.108, -10.952], [-0.773, 4.094, -9.574], [3.33, 6.119, -9.571], [2.134, 2.939, -9.414], [0.426, 7.276, -9.413], [-3.833, 5.109, -9.192], [3.902, 4.083, -8.136], [-1.338, 6.122, -8.127], [0.088, 2.396, -7.879], [-2.636, 2.718, -7.885], [1.286, 5.111, -7.562], [2.476, 2.594, -7.179], [0.078, 7.622, -7.176], [-4.7, 5.128, -7.084], [-2.968, 5.091, -7.083], [0.032, 8.914, -6.341], [-2.585, 6.412, -6.343], [-0.029, 6.412, -6.335], [2.586, 3.806, -6.336], [0.086, 3.793, -6.345], [2.473, 6.428, -6.346], [-2.549, 3.921, -6.261], [0.0, 1.19, -6.259], [3.776, 6.363, -5.484], [-1.216, 3.848, -5.479], [1.298, 6.397, -5.412], [1.262, 3.823, -5.411], [3.827, 3.842, -5.402], [-1.269, 6.382, -5.401], [-3.774, 3.83, -5.35], [1.226, 1.282, -5.349], [-1.28, 2.548, -4.55], [-1.277, 7.667, -4.518], [3.814, 5.104, -4.516], [-1.263, 5.113, -4.523], [1.276, 5.11, -4.506], [1.273, 7.666, -4.497], [1.279, 2.553, -4.493], [-3.832, 5.111, -4.485], [5.102, 5.112, -3.599], [-0.016, 2.557, -3.613], [-2.542, 2.554, -3.613], [-2.544, 5.108, -3.6], [2.555, 2.555, -3.599], [2.548, 5.107, -3.604], [0.004, 5.114, -3.606], [0.001, 7.666, -3.598], [0.0, 1.278, -2.71], [0.0, 3.832, -2.71], [-2.555, 3.832, -2.71], [-2.555, 6.387, -2.71], [2.555, 3.832, -2.71], [2.555, 6.387, -2.71], [0.0, 6.387, -2.71], [0.0, 8.942, -2.71], [-3.832, 3.832, -1.807], [1.278, 1.278, -1.807], [3.832, 6.387, -1.807], [-1.278, 3.832, -1.807], [-1.278, 6.387, -1.807], [3.832, 3.832, -1.807], [1.278, 3.832, -1.807], [1.278, 6.387, -1.807], [-3.832, 5.11, -0.903], [1.278, 2.555, -0.903], [-1.278, 2.555, -0.903], [-1.278, 5.11, -0.903], [-1.278, 7.665, -0.903], [3.832, 5.11, -0.903], [1.278, 5.11, -0.903], [1.278, 7.665, -0.903], [-2.555, 2.555, 0.0], [-2.555, 5.11, 0.0], [5.11, 5.11, 0.0], [0.0, 2.555, 0.0], [0.0, 5.11, 0.0], [0.0, 7.665, 0.0], [2.555, 2.555, 0.0], [2.555, 5.11, 0.0], [-2.555, 3.832, 0.903], [-2.555, 6.387, 0.903], [0.0, 1.278, 0.903], [0.0, 3.832, 0.903], [0.0, 6.387, 0.903], [0.0, 8.942, 0.903], [2.555, 3.832, 0.903], [2.555, 6.387, 0.903], [3.832, 6.387, 1.807], [-1.278, 3.832, 1.807], [-3.832, 3.832, 1.807], [1.278, 1.278, 1.807], [1.278, 3.832, 1.807], [1.278, 6.387, 1.807], [-1.278, 6.387, 1.807], [3.832, 3.832, 1.807], [-1.278, 2.555, 2.71], [-1.278, 5.11, 2.71], [-3.832, 5.11, 2.71], [1.278, 2.555, 2.71], [1.278, 5.11, 2.71], [1.278, 7.665, 2.71], [-1.278, 7.665, 2.71], [3.832, 5.11, 2.71], [5.112, 5.102, 3.604], [0.002, 2.561, 3.604], [2.558, 7.67, 3.604], [-2.553, 5.116, 3.605], [2.554, 2.552, 3.601], [2.553, 5.121, 3.604], [0.001, 5.117, 3.605], [-0.0, 7.656, 3.604], [0.004, 1.275, 4.502], [2.551, 3.832, 4.5], [0.005, 8.918, 4.502], [-2.555, 3.836, 4.518], [2.557, 6.403, 4.519], [0.002, 3.848, 4.511], [-2.558, 6.39, 4.514], [-0.003, 6.388, 4.524], [-1.285, 8.91, 5.374], [-1.264, 1.286, 5.384], [1.289, 3.87, 5.385], [-3.836, 6.378, 5.387], [-1.283, 3.869, 5.399], [1.286, 8.909, 5.405], [-1.287, 6.395, 5.429], [1.278, 6.406, 5.435], [3.837, 5.104, 6.268], [1.261, 2.546, 6.292], [-3.844, 5.103, 6.302], [1.284, 5.127, 6.327], [-1.261, 2.551, 6.328], [-1.296, 5.114, 6.335], [-1.292, 7.676, 6.333], [1.292, 7.671, 6.364], [0.014, 2.843, 7.004], [-0.007, 9.977, 7.022], [2.583, 5.112, 7.229], [-0.023, 5.193, 7.23], [-2.578, 7.626, 7.257], [-0.025, 7.689, 7.291], [-2.569, 5.065, 7.322], [2.576, 7.624, 7.357], [-2.717, 6.351, 8.061], [-0.006, 6.425, 8.077], [0.04, 3.792, 8.104], [2.778, 6.308, 8.141], [-0.05, 9.121, 8.139], [2.48, 3.794, 8.157], [-2.541, 3.773, 8.199], [1.245, 3.893, 8.974], [3.408, 5.075, 9.523], [-3.921, 4.136, 9.654], [-1.156, 3.188, 9.65], [-2.684, 7.038, 9.79], [0.328, 6.206, 9.882], [1.276, 4.085, 11.17], [0.233, 1.026, 11.213], [-1.77, 5.108, 11.308], [-0.746, 8.157, 11.332], [2.259, 7.212, 11.343], [3.317, 5.122, 12.725], [-0.777, 3.061, 12.745], [-3.86, 4.121, 12.78], [-2.841, 7.177, 12.775], [0.252, 6.145, 12.823], [0.238, 1.038, 14.263], [-0.783, 8.192, 14.313], [-1.801, 5.119, 14.307], [2.292, 7.161, 14.318], [1.269, 4.094, 14.243], [3.305, 5.12, 15.781], [-2.826, 7.171, 15.783], [-3.851, 4.098, 15.796], [0.244, 6.143, 15.802], [-0.784, 3.074, 15.776], [0.24, 1.031, 17.264], [-0.789, 8.181, 17.342], [-1.804, 5.118, 17.354], [2.292, 7.166, 17.344], [1.265, 4.096, 17.262]]}, "structure_relaxed_in_r2scan": {"lattice_angstrom": [[5.11, 5.11, 0.0], [-5.11, 5.11, 0.0], [2.032, -0.013, 29.762]], "species": ["Ti", "Ti", "Ti", "Ti", "Ti", "Os", "Os", "Os", "Os", "Os", "Ti", "Ti", "Ti", "Ti", "Ti", "B", "B", "B", "B", "N", "N", "N", "N", "N", "N", "N", "N", "B", "B", "B", "B", "B", "B", "B", "B", "N", "N", "N", "N", "N", "N", "N", "N", "B", "B", "B", "B", "B", "B", "B", "B", "N", "N", "N", "N", "N", "N", "N", "N", "B", "B", "B", "B", "B", "B", "B", "B", "N", "N", "N", "N", "N", "N", "N", "N", "B", "B", "B", "B", "B", "B", "B", "B", "N", "N", "N", "N", "N", "N", "N", "N", "B", "B", "B", "B", "B", "B", "B", "B", "N", "N", "N", "N", "N", "N", "N", "N", "B", "B", "B", "B", "B", "B", "B", "B", "N", "N", "N", "N", "N", "N", "N", "N", "B", "B", "B", "B", "B", "B", "B", "B", "N", "N", "N", "N", "N", "N", "N", "N", "B", "B", "B", "B", "B", "B", "B", "B", "N", "N", "N", "N", "N", "N", "N", "B", "Ti", "Ti", "Ti", "Ti", "Ti", "Os", "Os", "Os", "Os", "Os", "Ti", "Ti", "Ti", "Ti", "Ti", "Os", "Os", "Os", "Os", "Os", "Ti", "Ti", "Ti", "Ti", "Ti", "Os", "Os", "Os", "Os", "Os"], "cartesian_positions_angstrom": [[-1.783, 6.154, -10.966], [-0.77, 9.178, -10.974], [0.243, 2.011, -10.963], [-2.795, 3.102, -10.968], [1.279, 5.113, -10.934], [-0.758, 4.111, -9.584], [3.318, 6.113, -9.583], [2.063, 2.97, -9.398], [0.493, 7.257, -9.399], [-3.828, 5.11, -9.16], [3.917, 4.085, -8.136], [-1.361, 6.139, -8.137], [0.087, 2.381, -7.891], [-2.641, 2.724, -7.888], [1.272, 5.104, -7.498], [2.467, 2.611, -7.186], [0.092, 7.61, -7.187], [-4.702, 5.142, -7.108], [-2.958, 5.077, -7.108], [0.025, 8.92, -6.36], [-2.575, 6.411, -6.36], [-0.026, 6.415, -6.331], [2.585, 3.805, -6.33], [0.085, 3.807, -6.347], [2.475, 6.413, -6.349], [-2.556, 3.912, -6.264], [0.006, 1.198, -6.265], [3.784, 6.369, -5.49], [-1.224, 3.85, -5.489], [1.3, 6.406, -5.411], [1.26, 3.814, -5.409], [3.824, 3.842, -5.41], [-1.264, 6.377, -5.41], [-3.784, 3.819, -5.374], [1.233, 1.29, -5.373], [-1.277, 2.555, -4.549], [-1.277, 7.664, -4.521], [3.819, 5.102, -4.523], [-1.263, 5.117, -4.522], [1.279, 5.11, -4.504], [1.271, 7.67, -4.495], [1.286, 2.549, -4.495], [-3.833, 5.108, -4.49], [5.1, 5.113, -3.609], [-0.013, 2.554, -3.622], [-2.54, 2.556, -3.622], [-2.545, 5.107, -3.609], [2.556, 2.554, -3.605], [2.552, 5.108, -3.614], [0.005, 5.112, -3.614], [0.001, 7.666, -3.606], [0.0, 1.278, -2.71], [0.0, 3.832, -2.71], [-2.555, 3.832, -2.71], [-2.555, 6.387, -2.71], [2.555, 3.832, -2.71], [2.555, 6.387, -2.71], [0.0, 6.387, -2.71], [0.0, 8.942, -2.71], [-3.832, 3.832, -1.807], [1.278, 1.278, -1.807], [3.832, 6.387, -1.807], [-1.278, 3.832, -1.807], [-1.278, 6.387, -1.807], [3.832, 3.832, -1.807], [1.278, 3.832, -1.807], [1.278, 6.387, -1.807], [-3.832, 5.11, -0.903], [1.278, 2.555, -0.903], [-1.278, 2.555, -0.903], [-1.278, 5.11, -0.903], [-1.278, 7.665, -0.903], [3.832, 5.11, -0.903], [1.278, 5.11, -0.903], [1.278, 7.665, -0.903], [-2.555, 2.555, 0.0], [-2.555, 5.11, 0.0], [5.11, 5.11, 0.0], [0.0, 2.555, 0.0], [0.0, 5.11, 0.0], [0.0, 7.665, 0.0], [2.555, 2.555, 0.0], [2.555, 5.11, 0.0], [-2.555, 3.832, 0.903], [-2.555, 6.387, 0.903], [0.0, 1.278, 0.903], [0.0, 3.832, 0.903], [0.0, 6.387, 0.903], [0.0, 8.942, 0.903], [2.555, 3.832, 0.903], [2.555, 6.387, 0.903], [3.832, 6.387, 1.807], [-1.278, 3.832, 1.807], [-3.832, 3.832, 1.807], [1.278, 1.278, 1.807], [1.278, 3.832, 1.807], [1.278, 6.387, 1.807], [-1.278, 6.387, 1.807], [3.832, 3.832, 1.807], [-1.278, 2.555, 2.71], [-1.278, 5.11, 2.71], [-3.832, 5.11, 2.71], [1.278, 2.555, 2.71], [1.278, 5.11, 2.71], [1.278, 7.665, 2.71], [-1.278, 7.665, 2.71], [3.832, 5.11, 2.71], [5.111, 5.107, 3.608], [0.0, 2.555, 3.608], [2.556, 7.668, 3.614], [-2.555, 5.112, 3.614], [2.553, 2.545, 3.608], [2.555, 5.117, 3.611], [-0.001, 5.114, 3.614], [0.001, 7.659, 3.615], [-0.004, 1.275, 4.512], [2.552, 3.829, 4.502], [0.004, 8.93, 4.509], [-2.554, 3.834, 4.524], [2.551, 6.398, 4.519], [0.001, 3.84, 4.515], [-2.552, 6.384, 4.522], [0.004, 6.387, 4.522], [-1.286, 8.909, 5.395], [-1.276, 1.279, 5.405], [1.288, 3.87, 5.4], [-3.839, 6.378, 5.403], [-1.285, 3.865, 5.418], [1.289, 8.906, 5.428], [-1.278, 6.392, 5.445], [1.277, 6.401, 5.454], [3.842, 5.098, 6.278], [1.259, 2.551, 6.298], [-3.846, 5.103, 6.31], [1.29, 5.122, 6.334], [-1.256, 2.55, 6.329], [-1.291, 5.111, 6.337], [-1.302, 7.674, 6.332], [1.291, 7.665, 6.363], [0.014, 2.824, 7.024], [-0.003, 9.975, 7.037], [2.588, 5.112, 7.24], [-0.02, 5.187, 7.244], [-2.578, 7.624, 7.262], [-0.028, 7.678, 7.292], [-2.566, 5.077, 7.327], [2.578, 7.633, 7.353], [-2.701, 6.365, 8.073], [-0.007, 6.422, 8.086], [0.054, 3.79, 8.107], [2.795, 6.316, 8.165], [-0.058, 9.106, 8.146], [2.486, 3.792, 8.158], [-2.541, 3.786, 8.195], [1.256, 3.876, 8.989], [3.473, 5.024, 9.494], [-3.921, 4.111, 9.658], [-1.199, 3.207, 9.633], [-2.627, 6.999, 9.81], [0.328, 6.222, 9.885], [1.273, 4.055, 11.146], [0.238, 0.99, 11.243], [-1.775, 5.087, 11.329], [-0.74, 8.125, 11.35], [2.26, 7.223, 11.364], [3.299, 5.101, 12.701], [-0.757, 3.039, 12.742], [-3.865, 4.11, 12.78], [-2.836, 7.147, 12.801], [0.254, 6.118, 12.84], [0.244, 1.029, 14.279], [-0.782, 8.18, 14.322], [-1.794, 5.102, 14.329], [2.293, 7.133, 14.322], [1.27, 4.07, 14.254], [3.307, 5.106, 15.775], [-2.825, 7.147, 15.799], [-3.853, 4.074, 15.79], [0.257, 6.133, 15.812], [-0.767, 3.056, 15.781], [0.244, 1.001, 17.26], [-0.778, 8.156, 17.326], [-1.8, 5.101, 17.358], [2.289, 7.155, 17.326], [1.266, 4.093, 17.254]]}}], "notes_on_the_results": {"notes": ["the search could add or remove atoms at the chemical potentials given, as if from a reservoir, and the interface energy includes what that gained; had the two crystals been their only source, with pure elements left over, the same cells would give 4.88 J/m², or less if those elements reacted in turn"]}, "run_times": ["structure search with the learned potential PET-MAD, 3 runs (147 to 194 atoms): 679 to 908 s each on 16 vCPUs (Intel Xeon).", "r²SCAN relaxation in our DFT code, 2 runs (147 to 185 atoms): 228 to 349 s each on 16 vCPUs (AMD EPYC).", "r²SCAN single point in our DFT code (147 atoms): 624 s on 16 vCPUs (Intel Xeon).", "r²SCAN single point in our DFT code (185 atoms): 111 s on 16 vCPUs (AMD EPYC)."]}